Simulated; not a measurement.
{"formula": "ZrAg", "space_group": "P4/nmm", "property": "relaxed structure and ground state", "method": {"name": "BEEF-vdW", "program": "VASP 6.6.1", "in_general": "The crystal is relaxed with density functional theory in VASP, a plane-wave PAW code, using BEEF-vdW, a nonlocal van der Waals functional that was trained on molecules, solids and surfaces, with spin. DFT starts from a learned potential's guess (PET-MAD or PET-OMat) where that lies near the starting structure, and from the starting structure too where the guess goes far. A few collinear magnetic orders are tried wherever a moment survives, and the relaxation keeps the starting symmetry unless such an order lowers it. All this is at 0 K, for perfectly ordered crystals, without zero-point energy, spin–orbit coupling or a Hubbard U. VASP gives the energies, forces and stresses, and our own optimiser moves the atoms and the cell, with the stress corrected for the finite cutoff."}, "structure": {"origin_choice": 2, "cell": {"a": 3.506, "c": 6.721}, "sites": [["Zr", "2c", 0.25, 0.25, 0.1407], ["Ag", "2c", 0.25, 0.25, 0.6156]], "relaxed_in": "BEEF-vdW", "starting_structure": "a measured one from the Crystallography Open Database", "before_relaxation": {"space_group": "P4/nmm", "origin_choice": 2, "cell": {"a": 3.468, "c": 6.603}, "sites": [["Zr", "2c", 0.25, 0.25, 0.145], ["Ag", "2c", 0.25, 0.25, 0.605]]}}, "values": {"volume_Å3_per_atom": 20.66, "density_g_per_cm3": 8.0, "formation_energy_eV_per_atom": -0.097, "band_gap_eV": 0.0, "magnetic_order": "none"}, "measured": ["Measured at an unlisted temperature: a = 3.468 Å and c = 6.603 Å (Acta Chemica Scandinavica, 1952; COD 1509569). The relaxed volume is 4.0% larger. In the measured cell, the relaxed fractional coordinates put every atom within 0.07 Å of its measured place."], "notes_on_the_results": {"notes": ["Relaxed ZrAg: space group P4/nmm, 4 atoms in the primitive cell, 20.66 Å³ per atom, 8.00 g/cm³", "Neighbours: Zr has 6 Ag (4 at 2.97, 1 at 3.19 and 1 at 3.53 Å) and 8 Zr (4 at 3.12 and 4 at 3.51 Å). Ag has 4 Ag at 2.93 Å and 6 Zr (4 at 2.97, 1 at 3.19 and 1 at 3.53 Å) [4 more Ag at 3.51 Å].", "Formation energy: −0.097 eV per atom, from hcp Zr (space group P6_3/mmc) and fcc Ag (space group Fm-3m).", "Magnetism: no moments. No lower state came from starting with parallel spins.", "Band gap (BEEF-vdW): none, so it is a metal. The density of states at the Fermi level, averaged over about 0.1 eV, is 0.59 per eV per atom."]}, "run_times": {"this_calculation": ["VASP, BEEF-vdW single point, 3 runs (4 atoms, light settings): from 19 s (294 k-points) to 59 s (294 k-points, spin-polarised) on 16 vCPUs, summing to 1.7 min.", "The learned potential PET-OMat, finite-difference Hessian to precondition DFT's relaxation, 2 runs (4 atoms): 7 to 10 s each on 4 vCPUs (Intel Xeon).", "VASP, BEEF-vdW relaxation, 2 runs (4 atoms): 70 s (216 k-points, 4 steps) and 2.5 min (1,280 k-points, 3 steps) on 16 vCPUs (Intel Xeon).", "VASP, BEEF-vdW single point with band energies (4 atoms, 512 k-points, bands at 148 k-points): 62 s on 16 vCPUs (AMD EPYC).", "Together these used 1.7 vCPU-hours."]}}